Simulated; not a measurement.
{"formula": "Rh6IrPd", "space_group": "C2/m", "property": "Bader charges", "method": {"name": "r²SCAN, with Bader's analysis of the density", "program": "our DFT code", "known_error": "In our tests on over 100 crystals, our DFT code's and VASP's mean charges of an element differed by 0.01 e in the median, and by about 0.3 e at most, in perchlorates, where our DFT code's match a calculation with all the electrons."}, "notes": ["A Bader charge is not an oxidation state: in a salt it's usually smaller, and in an alloy it also counts how the atoms share the space.", "Our own script averages the atoms' charges, and gives any maximum of the density on a bond between two like atoms of a non-metal or metalloid to those atoms.", "Electrons between the atoms, as in an electride, count as an atom's unless the density has a maximum there.", "The values leave out spin–orbit coupling."], "structure": {"cell": {"a": 8.537, "b": 3.812, "c": 7.65, "beta": 116.59}, "sites": [["Rh", "4i", 0.2496, 0, 0.373], ["Rh", "4i", 0.2506, 0, 0.8775], ["Rh", "4i", 0.498, 0, 0.7552], ["Ir", "2a", 0, 0, 0], ["Pd", "2c", 0, 0, 0.5]], "relaxed_in": "r²SCAN", "starting_structure": "a calculated one from the Alexandria database"}, "values": {"mean_charges_e": {"Rh": 0.04, "Ir": -0.13, "Pd": -0.1}, "mean_basin_volumes_Å3": {"Rh": 13.7, "Ir": 15.1, "Pd": 14.0}}, "ground_state": {"method": "r²SCAN", "program": "our DFT code", "energy_above_hull_meV_per_atom": 32, "magnetic_order": "none"}, "run_times": {"this_property": ["Our DFT code, r²SCAN single point with Bader charges (8 atoms, 882 k-points): 25 s on 16 vCPUs (Intel Xeon)."]}}